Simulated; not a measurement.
{"property": "adsorption energy", "adsorbate": "CH3F", "adsorbate_name": "fluoromethane", "adsorbate_formula": "CH3F", "surface": "α-cristobalite SiO₂(101) with 4.9 single silanols per nm²", "series": ["Adsorption of the fluoromethanes on α-cristobalite SiO₂(101) with 4.9 single silanols per nm², changing the number of F", "Adsorption of compounds of C on α-cristobalite SiO₂(101) with 4.9 single silanols per nm², changing the ligands", "Adsorption of CH3F on hydroxylated crystalline oxides, changing the oxide", "Adsorption of CH3F on hydroxylated SiO₂, changing its form and face", "Adsorption of CH3F on the metals, nitrides and oxides that meet in selective deposition, changing the surface"], "definition": "The energy of the slab with one adsorbate, less those of the relaxed clean slab and the free adsorbate, so that a negative one means binding. It has no zero-point, thermal or spin–orbit term.", "method": "Plane-wave PAW DFT, with a dipole correction and Gaussian smearing of 0.01 eV, extrapolated to none. r²SCAN+rVV10 relaxed the slabs at a cutoff of 570 eV with the Γ point. rev-vdW-DF2, RPBE-D3, HSE06-D3 and ωB97M-V are self-consistent single points on those structures, at 510 eV (570 for ωB97M-V). D3 is the dftd3 library's, with zero damping for RPBE and Becke–Johnson damping for HSE06. The free adsorbate is in a box, at Γ. The DFT code's cutoffs are the middle of a smooth edge, and its single points have its search for lower electronic states. The slab's runs have no spin, and that with the adsorbate was tested for a magnetic state.", "slab": "The slab was cut from the bulk crystal, with two sheets of tetrahedra. Its lowest layers are held at the bulk's places, and their cut bonds are capped with H. Its top was annealed with the learned potential PET-MAD-S 1.6, and r²SCAN+rVV10 then chose among several forms. Its cell has 64 O, 32 Si and 16 H, and one adsorbate on one side, which is 0.61 per nm².", "search": "The learned potential PET-MAD with D3 proposed poses from 80 starts and 48 further moves. DFT took a few steps in 10 trials, and went on to relax 4. The search was for the whole molecule, and didn't look for its reactions, whose products may lie much lower. Starts were put in contact, so a barrier may lie between the gas and a structure here.", "known_errors": "Against 14 measured energies of small molecules on hydroxylated silica, r²SCAN+rVV10 failed our check. It missed them by 0.51 eV on average (95% of their mean), mostly binding too strongly, and changes between like cases by 0.30 eV (326%). The other methods' errors in the energies were 83% in rev-vdW-DF2, 78% in RPBE-D3, 101% in HSE06-D3 and 93% in ωB97M-V. All but one of those cases set a powder against the best site of a small patch of glass, which has deep hollows and strained Si. They leave out additions across a Si–O bond, by a rule made after the first results. On quartz, the one crystal, r²SCAN+rVV10's error was 5%. None of those adsorbates had F. In 76 adsorptions of molecules on silicon and, less often, its oxide and nitride, mostly weak ones, the mean differences from our values corrected to CCSD(T) were 8% (0.05 eV) for r²SCAN+rVV10, 10% for rev-vdW-DF2, 12% for ωB97M-V, 15% for RPBE-D3 and 17% for HSE06-D3. In 70 random cases, two searches that were at least as thorough as this one differed by over 0.05 eV in five (by up to 1.2 eV, or about 50%), and in a sixth only one of them found a minimum with the molecule whole. So a lower structure is missed in a few per cent or more. In 25 cases, 1.3 to 2 times the area moved the energy by 0.02 eV on average (1%), and 0.19 at most. In 27 cases on nine crystalline faces, a slab half as thick again moved it by 0.01 eV on average (1%) and 0.08 at most, but on rutile TiO₂(110) the thickness moved it by up to 0.3 eV (12%).", "adsorption_energy_eV": {"r²SCAN+rVV10": -0.43, "rev-vdW-DF2": -0.36, "RPBE-D3": -0.32, "HSE06-D3": -0.37, "ωB97M-V": -0.4}, "agreement": "The 5 functionals agree on the sign. They span 0.11 eV, or 26% of r²SCAN+rVV10's value.", "in_r²SCAN+rVV10": {"geometry": {"about": "A bond here is a distance within 0.4 Å of the sum of two covalent radii, or 0.3 Å with H.", "binding": "No atom of it is within bonding distance of the surface. It accepts 1 hydrogen bond.", "hydrogen_bonds_ang": [{"surface O–H···F": 1.77}], "height_of_its_lowest_F_over_the_outermost_O_ang": 1.3, "its_most_changed_bonds_free_and_adsorbed_ang": {"C–F": [[1.386, 1.412]], "C–H": [[1.091, 1.087], [1.09, 1.088], [1.09, 1.09]]}, "largest_move_in_the_slab_but_for_H_ang": {"O": 0.17}, "shortest_distance_to_its_periodic_images_ang": 10.86}, "parts_of_the_energy_eV": {"straining_the_slab": 0.06, "straining_the_adsorbate": 0.01, "joining_the_two_in_those_shapes": -0.5}, "rVV10's_term_within_the_whole_eV": -0.12, "bader_charges_e": {"net_on_the_adsorbate's_atoms": 0.01, "at_its_closest_bonds_before_and_after": {"surface H (which had bonds to 1 O)": [0.62, 0.65], "adsorbate F (which had bonds to 1 C)": [-0.67, -0.68]}}, "dipole_of_the_free_adsorbate_debye": 1.76, "shift_of_the_vacuum_level_on_adsorption_eV": -0.18, "vibrations": {"about": "Harmonic and unscaled. The slab is fixed. Modes against the surface are rough, and those under 100 cm⁻¹ aren't listed.", "free_per_cm": [3110, 3108, 3020, 1490, 1489, 1478, 1195, 1195, 1053], "adsorbed_per_cm": [3160, 3140, 3043, 1491, 1480, 1469, 1191, 1186, 980, 172, 125], "change_of_zero_point_energy_on_adsorption_eV": 0.04}, "other_relaxed_structures": [{"binding": "No atom of it is within bonding distance of the surface. It accepts 1 hydrogen bond.", "energy_from_the_same_zero_eV": -0.39}], "structure": {"about": "In Å, from the slab's nearest atom, with z along the outward normal.", "cell_ang": [[12.857, 0.0, 0.0], [-2.052, 12.692, 0.0], [0.0, 0.0, 25.0]], "adsorbate": ["C 2.50 0.00 0.90", "H 3.35 -0.66 1.07", "H 2.35 0.69 1.72", "H 2.61 0.53 -0.05", "F 1.35 -0.82 0.81"], "nearest_atoms_of_the_slab": ["H 0.00 0.00 0.00", "H 0.69 -2.78 -0.41", "O 3.27 -2.76 -0.51", "O -0.62 0.60 -0.45", "O 2.21 -1.13 -2.25", "O 1.06 2.22 -1.81", "O -0.18 -2.99 -0.76", "O 4.79 -0.98 -1.82", "O 3.58 2.38 -2.48", "Si 3.54 -2.00 -1.92", "H 3.48 -3.70 -0.46", "Si -0.22 1.23 -1.89", "Si 2.12 2.99 -2.76"]}}, "orbital_levels_from_the_vacuum_eV": {"about": "A thin slab's edges differ from a thick crystal's, and may be those of either face. An empty level within 1.2 eV of the vacuum is left out.", "r²SCAN+rVV10": {"clean_slab_over_the_whole_zone": {"highest_filled": -8.31, "lowest_empty": -1.59}, "free_adsorbate": {"highest_filled": -8.42}, "with_the_adsorbate_on_the_mesh": {"highest_filled": -8.06, "lowest_empty": -1.39, "shares_of_those_on_the_adsorbate": [0.0, 0.03]}}, "HSE06": {"clean_slab_over_the_whole_zone": {"highest_filled": -9.17, "lowest_empty": -1.4}, "free_adsorbate": {"highest_filled": -9.49}, "with_the_adsorbate_on_the_mesh": {"highest_filled": -8.96, "lowest_empty": -1.2, "shares_of_those_on_the_adsorbate": [0.0, 0.06]}}}, "runs_below": "They are those on the slab with its adsorbate, and any that ran out of memory. The references' had like inputs, and are left out with their warnings. The first steps were stopped after six on purpose, which the DFT code can call a failure.", "run_times": ["search for poses with the learned potential PET-MAD-S 1.6.0 and D3 (117 atoms): 1,768 s on 16 vCPUs (AMD EPYC).", "r²SCAN+rVV10 first steps from several poses in the DFT code, 3 runs (117 atoms): 191 to 325 s each on 8 vCPUs (AMD EPYC).", "r²SCAN+rVV10 relaxation, 3 runs (117 atoms): 125 to 215 s each on 8 vCPUs (AMD EPYC).", "r²SCAN+rVV10 forces at displaced structures, for vibrations, in the DFT code (117 atoms): 996 s on 8 vCPUs (AMD EPYC).", "r²SCAN+rVV10 single point, 2 runs (117 atoms): 149 to 222 s each on 8 vCPUs (AMD EPYC, Intel Xeon).", "rev-vdW-DF2 and RPBE single points (117 atoms): 41 s on 8 vCPUs (AMD EPYC).", "HSE06 single point (117 atoms): 14 s on one H200.", "ωB97M-V single point (117 atoms): 18 s on one H200."]}